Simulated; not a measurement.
{"formula": "V2P4S13", "space_group": "P-1", "property": "surface energy and band edges", "of": {"face": "(0 0 1)", "termination": "S, with S at 1.04 Å beneath it as cut"}, "method": {"name": "r²SCAN+rVV10 on a slab, with HSE06 for the band edges that are marked so", "program": "dft", "known_error": "Magnets with a gap are untested, and on ten faces of other crystals ionisation energies were on average 0.8 eV too low in r²SCAN and 0.4 eV off in HSE06, and up to 1.7 and 1.1 too low."}, "notes": ["The slab was started in the crystal's magnetic order, and no other was tried at the face.", "The band edges are the crystal's own, and leave out the face's states in the gap.", "Layers, chains or molecules can stay where the learned potential left them, with forces under the limit, so the outer atoms' moves are unsure.", "The moments are sizes, for each element's outermost atoms, however deep those lie. Each is within a sphere whose radius is about 0.4 of its atom's shortest bond, so a change in that bond at the face changes the value by that alone.", "The cut isn't flat, but goes round some atoms.", "The cut breaks 4.8 V–S (2.51 to 2.56 Å) bonds per nm², for the two new faces together.", "The slab's atoms weren't shaken in DFT, so any distortion that orders the orbitals at the face may have been missed. In our tests with a U on six faces whose ions have a choice of orbitals, shaking lowered two surface energies, by 12 and 23%.", "The slab is bare and stoichiometric. A learned potential (PET-OMat) chose its cut and starting positions, from which r²SCAN+rVV10 relaxed it, with its middle held. A reconstruction may have been missed.", "The remaining notes are on the crystal's structure and ground state.", "Without a U, the gap in r²SCAN+rVV10 of a compound with moments on an open d shell can be several times too narrow.", "r²SCAN+rVV10 can choose the wrong magnetic order, or give one to a crystal that really has none."], "caution": "Some of these results are doubtful; see the notes after them.", "values": {"surface_energy_J_per_m2": 0.26, "ionisation_energy_eV": 6.52, "electron_affinity_eV": 5.71, "ionisation_energy_hse06_eV": 7.55, "electron_affinity_hse06_eV": 5.18, "gap_at_face_eV": 0.45, "filled_surface_states_above_valence_top_eV": 0.35, "tensile_surface_stress_averaged_over_directions_N_per_m": 0.2, "outer_atoms_move_out_from_slab_middle_A": {"S": -0.57}, "moment_within_spheres_of_topmost_atoms_μB": {"V": 1.63}, "their_moment_within_spheres_in_the_crystal_μB": {"V": 1.71}}, "structure": {"cell": {"a": 9.112, "b": 9.717, "c": 11.637, "alpha": 72.34, "beta": 69.34, "gamma": 69.78}, "sites": [["V", "2i", 0.1021, 0.0034, 0.1122], ["V", "2i", 0.3953, 0.4976, 0.3889], ["P", "2i", 0.0027, 0.257, 0.8937], ["P", "2i", 0.2594, 0.4286, 0.2228], ["P", "2i", 0.2761, 0.0659, 0.2523], ["P", "2i", 0.3744, 0.7677, 0.4789], ["S", "2i", 0.0263, 0.1788, 0.7432], ["S", "2i", 0.0363, 0.1344, 0.2849], ["S", "2i", 0.0747, 0.5069, 0.1284], ["S", "2i", 0.1547, 0.8464, 0.9587], ["S", "2i", 0.1739, 0.3904, 0.408], ["S", "2i", 0.1962, 0.7069, 0.456], ["S", "2i", 0.2062, 0.2066, 0.9434], ["S", "2i", 0.3591, 0.999, 0.4155], ["S", "2i", 0.3679, 0.9133, 0.1431], ["S", "2i", 0.3809, 0.7335, 0.6552], ["S", "2i", 0.4006, 0.2339, 0.1472], ["S", "2i", 0.4164, 0.5551, 0.1672], ["S", "2i", 0.4126, 0.3674, 0.612]], "relaxed_in": "r²SCAN+rVV10", "starting_structure": "a measured one from the Crystallography Open Database", "slab": {"atoms": 114, "thickness_A": 32.0, "surface_cell": {"a": 9.11, "b": 9.72, "gamma": 69.8}}}, "ground_state": {"method": "r²SCAN+rVV10", "program": "dft", "energy_above_hull_meV_per_atom": 0, "magnetic_order": "ferrimagnetic"}, "notes_on_the_results": {"notes": ["Relaxing moves V atoms by up to 1.8 Å, so the values are of a face that has rearranged, and may no longer end as it was cut.", "Another cut of this face gives 0.4 J/m².", "The remaining notes are on the crystal's structure and ground state.", "Its opposed V moments are equal, as in an antiferromagnet, and it counts as ferrimagnetic only because no symmetry relates their sites."]}, "run_times": {"this_property": ["The learned potential PET-OMat, first guess at the structure, which DFT may not use (38 atoms): 18 s on 4 vCPUs (Intel Xeon).", "The learned potential PET-OMat, screening and relaxations of candidate slabs, 4 runs: from 87 s (at most 96 atoms, 1 face) to 11 min (at most 200 atoms, 6 faces) on 16 vCPUs (AMD EPYC), summing to 19 min.", "r²SCAN+rVV10 relaxation in a fixed cell, 10 runs (spin-polarised, cell with vacuum): from 2.2 min (114 atoms, 6 k-points, 2 steps) to 4.2 min (114 atoms, 9 k-points, 6 steps) on 16 vCPUs (AMD EPYC), summing to 34 min.", "r²SCAN+rVV10 single point, 18 runs (spin-polarised): from 32 s (76 atoms, 2 k-points, cell with vacuum) to 3.6 min (114 atoms, 12 k-points, cell with vacuum) on 16 vCPUs (AMD EPYC), summing to 34 min.", "r²SCAN+rVV10 single point with band energies, 7 runs (spin-polarised): from 17 s (38 atoms, 12 k-points, bands at 1 k-point) to 8.2 min (114 atoms, 12 k-points, bands at 14 k-points, cell with vacuum) on 16 vCPUs (AMD EPYC), summing to 33 min.", "HSE06 single point with band energies (38 atoms, 8 k-points, bands at 1 k-point, spin-polarised): 67 s on 32 vCPUs (AMD EPYC).", "HSE06 single point, 4 runs (76 atoms, spin-polarised, cell with vacuum): from 54 min (2 k-points) to 3.6 h (4 k-points) on 32 vCPUs (AMD EPYC), summing to 8.0 h.", "HSE06 single point, unfinished (76 atoms, 4 k-points, spin-polarised, cell with vacuum): 5.0 h on 32 vCPUs (AMD EPYC).", "Together these used 448 vCPU-hours.", "These runs were for 5 cuts of its faces together."]}}